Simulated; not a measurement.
{"fragment": "Al(acac)", "formula": "AlC5H7O2", "abbreviations": {"acac": "acetylacetonate, C5H7O2"}, "face": "NiAl(100)", "about": "Part of a network of reactions for the thermal atomic layer deposition of NiAl on itself. The slab was cut from the crystal at rev-vdW-DF2's lattice (a = 2.881 Å), and is 8.6 Å thick, with its lowest 57% of atoms held and Al outermost. In rev-vdW-DF2 its surface energy is 26% above that of the lowest face that was tried, (110), at chemical potentials midway between those of the film's equilibria with its two neighbouring solids. In rev-vdW-DF2's tests of this slab with Cl, CO and an adatom, a finer k-mesh than the energies' moved an energy of adsorption by up to 0.02 eV (1.4%), a wider cell (where the site was the same) by 0.007 eV (0.4%), and more held layers by 0.03 eV (1.9%), where the percentages are of those energies' mean size.", "method": "Plane-wave PAW DFT. rev-vdW-DF2 made the structures and vibrations, from starts that learned potentials proposed, and r²SCAN+rVV10, optB88-vdW and RPBE are single points on those structures. optB88-vdW is close kin to rev-vdW-DF2, so their agreement shows little, and RPBE has no dispersion, so it binds large fragments too weakly. A star marks what is adsorbed. Each fragment is alone in its cell on a clean face, where a film that grows is crowded and rough. Energies are electronic, with no zero-point energy unless they say so. The slab is Al48Ni36, with its lowest 48 atoms held, in a cell of 1.00 nm² by 25 Å, with a dipole correction. Its k-mesh is 2×2 shifted for structures and 3×3 shifted for energies, which are extrapolated from a Gaussian smearing of 0.2 eV. Each energy had a search for lower electronic states. rev-vdW-DF2's also tested for a magnet, and the other methods have spin only where it found one. Free molecules and solids were relaxed in rev-vdW-DF2 too, in cells and meshes of their own, and each method has one cutoff for them and the slab. Atoms count as bonded within 1.22 times the sum of their covalent radii plus 0.1 Å, and hollows of different stacking aren't told apart. Wavenumbers are with the slab held still, so by the reduced mass the stretch of a bond to one of its atoms is too low, by up to about half where that atom is much the lighter.", "search": "The learned potential PET-MAD relaxed 112 starts, which were made by docking it at random sites. It then tried 96 changes to the lowest. Another learned potential relaxed 144 more starts. DFT relaxed 5 of the proposed structures.", "known_errors": ["Against 9 binding energies of H, O and small molecules on Ru, Rh and Ir, derived from measurements, the mean absolute error was 0.33 eV (29% of the mean size) in rev-vdW-DF2, 0.49 (43%) in r²SCAN+rVV10, 0.33 (29%) in optB88-vdW and 0.29 (25%) in RPBE. In rev-vdW-DF2, all of them were too strong. RPBE's error is mostly that of NH₃ and two alkanes, which it binds too weakly or not at all. In rev-vdW-DF2, 7 differences between them of over 0.2 eV (0.61 on average) were 25% off, and 100% had the right sign. So rev-vdW-DF2 missed our pass mark (0.2 eV and 25%, with differences under 50% off and 85% right in sign). Trends between faces are barely tested. No measured case had a halogen, a precursor or a large ligand, or was on Mo or a compound.", "In all 26 whole reactions that were checked against tabulated enthalpies (of metal halides, carbonyls and RuO₄), all four methods put the way from the gaseous precursor to the film too far uphill, by a mean 1.6 to 1.9 eV a molecule (47% to 57% of the mean size). Their spread doesn't show this error, and how it's shared among the steps is unknown.", "A random 75 early fragments were searched again, about three times as hard and from another seed. In rev-vdW-DF2 that found a state over 0.1 eV lower (3% of a mean formation energy) in 6 of them, by at most 0.8 eV. The larger ones among them had had about 50 to 65 starts on PET-MAD, where later ones have 112."], "first_starts_that_became_something_else_on_PET-MAD": {"Al(cyclo[C(CH3)(O)C(CH3)(O)CH])*": 1}, "formation_energy_eV": {"reaction": "Al(solid) + 5 CH4(g) + 2 H2O(g) → Al(acac)* + 8.5 H2(g)", "rev-vdW-DF2": 1.87, "r²SCAN+rVV10": 2.41, "optB88-vdW": 1.51, "RPBE": 4.33, "range": "2.82 eV, 111% of their mean size (0.90 eV without RPBE)", "signs": "agree"}, "in_rev-vdW-DF2": {"bonded": "Al to 4 Al; C to 1 Al; O to 1 Al (×2)", "bonds_to_the_slab_Å": {"Al1–Al(s)": [2.75, 2.76, 2.87, 2.93], "C6–Al(s)": [2.17], "O7–Al(s)": [1.85], "O15–Al(s)": [1.89]}, "own_bonds_Å": {"C2–C6": 1.52, "Al1–O7": 1.92, "C6–O7": 1.5, "C6–C8": 1.47, "C8–C10": 1.36, "C10–C11": 1.49, "Al1–O15": 1.94, "C10–O15": 1.4}, "bader_charge_e": -1.65, "bader_charges_e": {"Al1": 0.96, "C2": 0.03, "C6": -0.11, "O7": -1.44, "C8": -0.09, "C10": 0.36, "C11": 0.03, "O15": -1.46}, "work_function_eV": {"clean": 4.22, "with_it": 3.6}, "largest_move_of_a_slab_atom_Å": 0.17, "poses_and_their_eV_above_it_on_the_structures_mesh": [["Al to 4 Al; C to 1 Al; O to 1 Al (×2)", 0.0], ["Al to 4 Al; O to 1 Al (×2); C to 1 Al", 0.0], ["Al to 3 Al; O to 1 Al (×2); C to 1 Al", 0.25], ["Al to 3 Al; C to 1 Al (×3); O to 1 Al", 0.49]], "structure_Å": "Al1 0.00 0.00 1.88; C2 1.60 -3.59 3.00; H3 2.51 -4.15 3.25; H4 1.19 -3.15 3.93; H5 0.86 -4.30 2.60; C6 1.91 -2.50 1.97; O7 0.61 -1.81 1.68; C8 2.92 -1.56 2.46; H9 3.75 -2.01 3.01; C10 2.91 -0.19 2.41; C11 3.86 0.69 3.15; H12 3.32 1.17 3.99; H13 4.23 1.51 2.51; H14 4.71 0.13 3.54; O15 1.87 0.51 1.80; Al(s) 1.98 0.68 -0.09; Al(s) -2.07 -0.23 0.07; Al(s) 0.29 -1.87 -0.14; Al(s) -0.45 2.26 0.06; Al(s) 2.63 -3.31 0.10"}, "run_times": ["a search for a fragment's poses with the learned potential PET-MAD (99 atoms): 582 s on 16 vCPUs (Intel Xeon).", "relaxations with a learned potential, and not DFT (99 atoms): 28 s on one shared H100.", "rev-vdW-DF2 relaxation of a slab, 6 runs (84 to 99 atoms): 53 to 262 s each on 16 vCPUs (AMD EPYC, Intel Xeon).", "rev-vdW-DF2 single point on a slab, with a search for lower electronic states, 3 runs (84 to 99 atoms): 25 to 516 s each on 16 vCPUs (AMD EPYC, Intel Xeon).", "r²SCAN+rVV10 single point on a slab, with a search for lower electronic states, 2 runs (84 to 99 atoms): 123 to 214 s each on 16 vCPUs (AMD EPYC, Intel Xeon).", "optB88-vdW single point on a slab, with a search for lower electronic states, 2 runs (84 to 99 atoms): 37 to 53 s each on 16 vCPUs (AMD EPYC, Intel Xeon).", "RPBE single point on a slab, with a search for lower electronic states, 2 runs (84 to 99 atoms): 34 to 58 s each on 16 vCPUs (AMD EPYC, Intel Xeon).", "rev-vdW-DF2 force constants of an adsorbate by finite differences in the DFT code, 3 runs (99 atoms): 505 to 861 s each on 16 vCPUs (AMD EPYC, Intel Xeon)."]}